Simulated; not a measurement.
{"formula": "La5Ir4Sn10", "space_group": "P4/mbm", "property": "surface energy and work function", "of": {"face": "(1 0 0)", "terminations": ["half a plane of Sn, with La at 0.62 Å beneath it as cut", "half a plane of Sn, with Sn at 0.13 Å and La at 0.32 Å beneath it as cut"]}, "method": {"name": "r²SCAN on a slab", "program": "dft", "known_error": "In our r²SCAN tests, work functions were 0.2 eV too low on average and up to 0.7 (37 faces of 16 crystals), and five elements' mean surface energies within 21% of measurement; compounds' are untested."}, "notes": ["The surface stress is rough: in our test on one face of a metal, it went from 0.8 to 1.9 N/m with the mesh and the thickness.", "The cut leaves half of one plane on each side, and a face that ends in a whole plane can have very different values.", "The cut breaks 17.2 La–Sn (3.19 to 3.64 Å), 7.5 La–Ir (3.36 to 3.68 Å), 5.2 Sn–Sn (2.95 to 3.29 Å), 4.5 Ir–Sn (2.67 to 2.75 Å) and 4.5 La–La (4.20 to 4.26 Å) bonds per nm², for the two new faces together.", "The slab's two sides differ, so its energy and stress are their means, and any pair of numbers is in the order of the terminations.", "The slab is bare and stoichiometric. A learned potential (PET-OMat) chose its cut and starting positions, from which r²SCAN relaxed it, with its middle held. A reconstruction may have been missed, and no other thickness was tried.", "The values leave out spin–orbit coupling."], "values": {"mean_surface_energy_J_per_m2": 1.09, "work_function_eV": [3.76, 3.57], "mean_tensile_surface_stress_averaged_over_directions_N_per_m": 1.6, "outer_atoms_move_out_from_slab_middle_A": [{"Sn": -0.12}, {"Sn": 0.2}]}, "structure": {"cell": {"a": 14.196, "c": 4.719}, "sites": [["La", "2a", 0, 0, 0], ["La", "4h", 0.1109, 0.6109, 0.5], ["La", "4h", 0.3229, 0.8229, 0.5], ["Ir", "8i", 0.0272, 0.2453, 0], ["Sn", "4g", 0.4295, 0.9295, 0], ["Sn", "8i", 0.1546, 0.8015, 0], ["Sn", "8j", 0.0018, 0.1636, 0.5]], "relaxed_in": "r²SCAN", "starting_structure": "a calculated one from the Materials Project", "slab": {"atoms": 76, "thickness_A": 14.2, "surface_cell": {"a": 4.72, "b": 28.39, "gamma": 90.0}}}, "ground_state": {"method": "r²SCAN", "program": "dft", "energy_above_hull_meV_per_atom": 12, "magnetic_order": "none"}, "notes_on_the_results": {"notes": ["Another cut of this face gives 1.08 J/m², as the mean of its two sides.", "Another cut of this face gives 1.13 J/m²."]}, "run_times": {"this_property": ["The learned potential PET-OMat, first guess at the structure, which DFT may not use (38 atoms): 10 s on 4 vCPUs (Intel Xeon).", "The learned potential PET-OMat, screening and relaxations of candidate slabs, 4 runs: from 2.4 min (at most 112 atoms, 1 face) to 3.4 min (at most 144 atoms, 4 faces) on 16 vCPUs (AMD EPYC), summing to 11 min.", "r²SCAN relaxation in a fixed cell, 7 runs (cell with vacuum): from 2.1 min (76 atoms, 16 k-points, 6 steps) to 16 min (76 atoms, 16 k-points, 11 steps) on 16 vCPUs (AMD EPYC), summing to 51 min.", "r²SCAN single point, 12 runs: from 2.1 min (38 atoms, 252 k-points) to 6.3 min (76 atoms, 24 k-points, cell with vacuum) on 16 vCPUs (AMD EPYC), summing to 46 min.", "Together these used 29 vCPU-hours.", "These runs were for 7 cuts of its faces together."]}}